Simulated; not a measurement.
{"material": "amorphous SiO₂/largely crystalline HfO₂ with an oxide layer of 50% Be and 50% Nb, at 10.9×10¹⁴ cations/cm²", "family": "thinner and thicker dipole layers between amorphous silica and largely crystalline hafnia", "design": {"dopant": "Nb", "codopant": "Be", "share": 50, "cations": 12}, "added_cations_1e14_per_cm2": {"Be": 5.44, "Nb": 5.44}, "method": "Learned potentials made this structure. NEP89 quenched the two films, and PET-MAD relaxed them, and then, with every mass set to 25 u, melted the middle of the stack at 5000 K, held it at 3200 K for 4.5 ps, cooled it to 1400 K in 9 ps and then to 100 K, and relaxed it. r²SCAN at 500 eV (PAW, Γ point, dipole correction) then relaxed it for up to 12 steps, towards 0.12 eV/Å. Atoms tagged 0 stayed where the potentials put them, and those tagged 2 moved as one body. The undoped stacks' and crystalline oxides' values were calculated beforehand in the DFT code, with the same PAW files. A threshold shift is the vacuum step of a blank, which is the same stack with a layer of HfO₂, less this stack's. The blank's layer has as many cations as this one. What HSE06 adds to the blank is taken from a blank with eight. No cell was tested for whether bonds still join the silica to the hafnia.", "check_against_measurements": "At this dose the method failed its check. With La, Al and Y, mean shifts from the blank were 0.37 V off, where predicting no shift gives 0.29, though the three came out in the measured order. From the stack with no layer, which wasn't the check's zero, they were 0.20 V off. The measured values were interpolated or scaled from other doses, and the other elements and quantities are unchecked at this one. No measured shift was compared for Be. No measured shift was compared for Nb.", "limits": "There is no silicon channel, gate metal or fixed charge, and the layer was put at the interface by hand. The potentials have no explicit long-range electrostatics. PET-MAD's energies favour large dipoles more than r²SCAN's do, so it probably exaggerates differences between layers. The slab's free faces can set its gap. The melt's height is fixed by an assumed volume for each oxide, which the added thickness mostly repeats.", "note": "This is one small glass. Its step scatters from glass to glass by 0.6 to 1.2 V, depending on the layer, so only the mean of many is a prediction. A state's shares are as the DFT code divides it among the atoms, and another division would give other shares.", "zero_of_the_shifts": "The blank only adds HfO₂ to HfO₂, which should shift nothing, yet its vacuum step lies 0.41 ± 0.05 V from that of the stack with no layer, for an unknown cause. So the zero of these shifts is unsure by about that much, and those from the blank were mostly more negative than the measured ones. This layer's mean shift is negative from the blank and positive from the stack with no layer, so the calculation doesn't show which way it moves a threshold.", "threshold_shift_of_all_cells_V": {"mean": -0.128, "standard_error": 0.07, "cells": 126, "mean_from_the_stack_with_no_layer": 0.292}, "r2SCAN": {"vacuum_step_hafnia_less_silica_eV": -2.901, "slab_gap_eV": 2.747, "highest_filled_state_shares": {"O": 0.94, "Si": 0.03, "Hf": 0.0, "Nb": 0.01, "Be": 0.02}, "lowest_empty_state_shares": {"O": 0.31, "Si": 0.01, "Hf": 0.02, "Nb": 0.65, "Be": 0.01}, "threshold_shift_V": 0.876, "largest_force_left_eV_per_angstrom": 0.093, "dopants": {"Be": {"effective_coordination_number": 3.1, "oxygen_bond_angstrom": 1.567, "share_of_its_oxygens_on_Si": 0.53, "share_of_its_oxygens_on_Hf": 0.21}, "Nb": {"effective_coordination_number": 4.93, "oxygen_bond_angstrom": 1.946, "share_of_its_oxygens_on_Si": 0.2, "share_of_its_oxygens_on_Hf": 0.44}}, "Si_O_Si_bridges": 42, "oxygens_on_one_Si": 12, "O_O_bonds": 0}, "structure_from_the_learned_potentials": {"cell_angstrom": [10.5, 10.5, 30.0], "elements": "O Si Si Si O O O Si O O O O O O O Si O O Si Si O O Si O O Si O O Si O Si O Si O Si O O O Si O O O O O Si Si O O O Si O O O O Si O O Si O O O O O Si O Si O Si Si Si O O O O O Hf O Hf O O Hf Hf Hf Hf Hf O O O Hf O O O O Hf O Hf O O O O O O O O O O O O O Hf O Hf Hf O Hf Hf O O O O Hf Hf O O O Hf O O Hf O Hf Hf Hf O O O Hf O O O O Hf O O Nb O Be O O O O Be O O O O O O O O O Nb Be Nb O Nb Be Be O Nb Be O Nb O O O O", "tags": "111010100110101011000100100011101000011111101111011010101000010100111010111121111111212121222221221212221222122122211111211122211122221122122121111111111111111111111111111111111", "positions_angstrom": [[1.777, 8.501, 9.453], [5.967, 8.456, 10.288], [1.0, 4.49, 15.176], [6.634, 8.382, 7.56], [0.992, 8.051, 13.109], [3.826, 2.789, 8.875], [8.802, 8.681, 13.129], [9.465, 2.589, 8.328], [0.504, 2.255, 7.864], [5.975, 6.845, 10.429], [3.232, 7.144, 11.061], [0.215, 10.23, 7.821], [6.553, 9.088, 11.674], [9.564, 5.928, 6.14], [1.314, 0.996, 10.031], [0.152, 10.073, 6.186], [4.919, 9.376, 15.326], [7.016, 2.148, 11.708], [8.408, 1.641, 5.891], [4.251, 2.934, 7.335], [5.741, 6.997, 7.562], [2.743, 9.894, 11.508], [5.97, 5.375, 7.483], [7.142, 5.053, 6.419], [4.486, 8.996, 9.909], [5.689, 0.572, 6.153], [8.088, 7.968, 7.016], [10.138, 7.206, 8.451], [0.244, 2.064, 13.501], [2.287, 5.71, 12.82], [6.274, 5.226, 10.49], [8.391, 1.663, 7.526], [3.779, 3.369, 10.391], [6.766, 9.087, 9.002], [2.854, 0.858, 6.198], [1.548, 0.157, 5.526], [4.211, 0.313, 5.483], [1.392, 1.395, 12.594], [0.4, 7.638, 9.798], [2.705, 0.58, 15.65], [5.034, 4.233, 10.944], [0.093, 1.186, 14.813], [2.561, 4.422, 10.532], [4.683, 4.481, 7.036], [8.388, 7.598, 14.378], [3.026, 8.647, 10.483], [6.568, 2.894, 18.805], [9.155, 2.364, 9.909], [3.076, 2.492, 6.274], [7.784, 9.82, 12.415], [0.846, 6.243, 10.517], [6.43, 4.784, 8.918], [9.646, 7.71, 15.443], [9.149, 4.119, 7.931], [1.952, 6.983, 13.798], [2.651, 0.53, 7.809], [3.155, 7.494, 14.696], [9.586, 7.378, 6.917], [9.504, 0.503, 5.492], [8.792, 3.213, 5.492], [6.974, 1.133, 5.302], [7.464, 5.002, 11.508], [6.045, 9.573, 6.647], [2.278, 0.937, 11.346], [5.433, 1.809, 7.189], [8.686, 4.574, 6.437], [9.418, 2.323, 12.588], [8.577, 1.802, 11.296], [2.241, 5.849, 11.212], [1.196, 0.878, 8.443], [8.638, 0.176, 11.338], [10.424, 8.464, 6.02], [8.311, 2.712, 21.008], [1.422, 0.02, 20.88], [0.537, 9.977, 16.685], [8.201, 6.772, 19.326], [10.082, 1.293, 22.883], [2.948, 4.225, 20.648], [6.525, 5.666, 19.073], [10.175, 0.498, 19.115], [4.85, 1.31, 19.208], [9.963, 4.194, 20.548], [10.189, 9.506, 20.675], [6.613, 9.463, 20.669], [6.582, 5.072, 24.271], [1.217, 2.743, 20.906], [4.833, 9.024, 24.636], [5.052, 2.644, 21.008], [4.833, 7.656, 23.165], [1.63, 2.513, 17.49], [3.077, 3.822, 22.685], [6.581, 6.54, 22.877], [10.085, 3.822, 22.688], [10.081, 5.071, 24.274], [3.079, 1.293, 22.88], [8.435, 1.487, 19.44], [4.828, 3.775, 24.636], [1.334, 9.021, 24.637], [8.212, 9.922, 17.192], [10.08, 6.541, 22.881], [4.846, 7.911, 20.968], [1.333, 3.774, 24.648], [1.33, 0.964, 24.698], [8.331, 0.967, 24.697], [10.493, 4.756, 16.431], [8.328, 6.219, 24.695], [6.588, 3.82, 22.688], [4.832, 0.965, 24.69], [4.644, 5.271, 20.557], [4.832, 2.406, 23.164], [6.589, 9.069, 22.682], [1.456, 1.492, 19.272], [1.331, 7.656, 23.162], [1.33, 6.217, 24.695], [8.332, 7.658, 23.163], [1.23, 6.783, 19.141], [4.774, 10.436, 20.771], [8.035, 7.442, 17.424], [5.436, 10.423, 17.405], [9.988, 8.269, 19.068], [10.081, 10.318, 24.268], [3.07, 9.312, 20.552], [1.252, 7.96, 20.959], [9.873, 5.591, 18.904], [3.083, 6.542, 22.881], [6.584, 10.321, 24.267], [10.084, 9.07, 22.681], [8.457, 0.019, 20.935], [6.458, 4.158, 20.562], [8.236, 7.965, 20.992], [1.331, 2.408, 23.172], [8.333, 2.41, 23.17], [3.08, 10.317, 24.267], [8.336, 3.776, 24.646], [6.716, 0.524, 19.374], [1.241, 5.308, 20.669], [3.08, 5.07, 24.272], [6.585, 1.292, 22.877], [8.066, 4.273, 17.034], [4.833, 6.218, 24.698], [8.335, 9.024, 24.638], [4.845, 6.882, 19.117], [3.081, 9.069, 22.68], [8.247, 5.222, 20.841], [6.503, 2.095, 13.567], [2.747, 5.232, 18.568], [9.564, 4.324, 17.65], [4.962, 7.541, 17.03], [7.337, 0.319, 13.616], [3.041, 0.261, 18.982], [8.232, 6.153, 13.818], [10.253, 8.366, 12.312], [9.708, 3.104, 18.815], [3.005, 7.855, 19.092], [10.005, 8.425, 10.844], [3.282, 2.816, 19.303], [4.741, 1.594, 13.98], [0.6, 3.588, 13.95], [6.892, 3.861, 13.87], [2.522, 4.189, 15.657], [4.403, 2.16, 17.189], [6.452, 3.48, 16.919], [4.182, 7.988, 15.637], [9.755, 8.799, 17.134], [6.387, 8.311, 19.001], [6.502, 8.8, 16.868], [0.11, 6.478, 16.059], [1.114, 0.504, 15.676], [6.561, 2.012, 15.726], [4.494, 0.672, 15.712], [7.584, 5.031, 13.019], [4.965, 4.598, 16.94], [3.105, 3.685, 17.362], [7.121, 8.272, 15.12], [3.502, 2.008, 11.242], [0.969, 6.086, 14.802], [0.729, 7.23, 17.248]]}, "structure_after_r2SCAN": {"cell_angstrom": [10.5, 10.5, 30.0], "elements": "O Si Si Si O O O Si O O O O O O O Si O O Si Si O O Si O O Si O O Si O Si O Si O Si O O O Si O O O O O Si Si O O O Si O O O O Si O O Si O O O O O Si O Si O Si Si Si O O O O O Hf O Hf O O Hf Hf Hf Hf Hf O O O Hf O O O O Hf O Hf O O O O O O O O O O O O O Hf O Hf Hf O Hf Hf O O O O Hf Hf O O O Hf O O Hf O Hf Hf Hf O O O Hf O O O O Hf O O Nb O Be O O O O Be O O O O O O O O O Nb Be Nb O Nb Be Be O Nb Be O Nb O O O O", "tags": "111010100110101011000100100011101000011111101111011010101000010100111010111121111111212121222221221212221222122122211111211122211122221122122121111111111111111111111111111111111", "positions_angstrom": [[1.717, 8.5, 9.54], [5.903, 8.428, 10.242], [0.604, 4.395, 15.196], [6.634, 8.382, 7.56], [0.779, 7.981, 13.151], [3.826, 2.789, 8.875], [8.595, 8.596, 13.095], [9.465, 2.589, 8.328], [0.504, 2.255, 7.864], [5.943, 6.823, 10.433], [3.142, 7.154, 11.211], [0.215, 10.23, 7.821], [6.38, 9.071, 11.665], [9.564, 5.928, 6.14], [1.306, 0.98, 10.033], [0.152, 10.073, 6.186], [4.59, 9.219, 15.276], [6.862, 2.04, 11.614], [8.408, 1.641, 5.891], [4.251, 2.934, 7.335], [5.741, 6.997, 7.562], [2.741, 9.914, 11.555], [5.97, 5.375, 7.483], [7.142, 5.053, 6.419], [4.405, 8.915, 9.872], [5.689, 0.572, 6.153], [8.088, 7.968, 7.016], [10.138, 7.206, 8.451], [0.063, 1.912, 13.449], [2.07, 5.612, 12.848], [6.252, 5.209, 10.484], [8.391, 1.663, 7.526], [3.751, 3.376, 10.379], [6.766, 9.087, 9.002], [2.854, 0.858, 6.198], [1.548, 0.157, 5.526], [4.211, 0.313, 5.483], [1.331, 1.439, 12.578], [0.34, 7.628, 9.822], [2.433, 0.448, 15.592], [5.012, 4.22, 10.942], [-0.129, 0.9, 14.656], [2.554, 4.452, 10.521], [4.683, 4.481, 7.036], [8.102, 7.57, 14.349], [2.974, 8.635, 10.551], [6.137, 2.782, 18.781], [9.098, 2.32, 9.894], [3.076, 2.492, 6.274], [7.636, 9.774, 12.37], [0.786, 6.23, 10.531], [6.43, 4.784, 8.918], [9.335, 7.675, 15.438], [9.149, 4.119, 7.931], [1.656, 6.848, 13.835], [2.651, 0.53, 7.809], [2.802, 7.286, 14.834], [9.586, 7.378, 6.917], [9.504, 0.503, 5.492], [8.792, 3.213, 5.492], [6.974, 1.133, 5.302], [7.42, 4.944, 11.52], [6.045, 9.573, 6.647], [2.246, 0.95, 11.357], [5.433, 1.809, 7.189], [8.686, 4.574, 6.437], [9.263, 2.187, 12.524], [8.443, 1.712, 11.219], [2.163, 5.836, 11.248], [1.196, 0.878, 8.443], [8.498, 0.086, 11.276], [10.424, 8.464, 6.02], [7.886, 2.585, 20.966], [1.002, -0.09, 20.832], [0.223, 9.897, 16.715], [7.784, 6.658, 19.283], [9.631, 1.184, 22.84], [2.532, 4.095, 20.599], [6.105, 5.551, 19.031], [9.751, 0.364, 19.086], [4.416, 1.186, 19.16], [9.542, 4.067, 20.503], [9.768, 9.4, 20.639], [6.179, 9.347, 20.633], [6.131, 4.963, 24.228], [0.785, 2.62, 20.852], [4.382, 8.915, 24.593], [4.584, 2.55, 20.972], [4.383, 7.547, 23.123], [1.241, 2.37, 17.402], [2.627, 3.712, 22.643], [6.131, 6.431, 22.834], [9.634, 3.712, 22.646], [9.631, 4.961, 24.231], [2.629, 1.183, 22.837], [8.005, 1.349, 19.397], [4.378, 3.666, 24.593], [0.884, 8.912, 24.594], [7.855, 9.836, 17.279], [9.63, 6.431, 22.838], [4.424, 7.803, 20.934], [0.883, 3.665, 24.605], [0.88, 0.854, 24.655], [7.881, 0.858, 24.654], [10.088, 4.682, 16.432], [7.877, 6.11, 24.652], [6.138, 3.71, 22.645], [4.382, 0.856, 24.647], [4.221, 5.158, 20.529], [4.382, 2.297, 23.122], [6.138, 8.96, 22.64], [1.024, 1.377, 19.187], [0.88, 7.546, 23.12], [0.88, 6.108, 24.652], [7.882, 7.548, 23.12], [0.829, 6.653, 19.119], [4.329, 10.322, 20.731], [7.662, 7.338, 17.368], [5.101, 10.302, 17.346], [9.582, 8.139, 19.051], [9.631, 10.208, 24.226], [2.636, 9.201, 20.502], [0.825, 7.844, 20.928], [9.458, 5.467, 18.874], [2.633, 6.432, 22.838], [6.133, 10.212, 24.224], [9.633, 8.961, 22.639], [8.028, -0.097, 20.897], [6.028, 4.048, 20.514], [7.804, 7.845, 20.96], [0.88, 2.299, 23.129], [7.883, 2.301, 23.127], [2.63, 10.208, 24.224], [7.886, 3.666, 24.604], [6.271, 0.42, 19.375], [0.819, 5.184, 20.646], [2.63, 4.961, 24.229], [6.135, 1.183, 22.835], [7.664, 4.11, 17.02], [4.383, 6.108, 24.655], [7.884, 8.915, 24.596], [4.439, 6.77, 19.083], [2.63, 8.96, 22.638], [7.819, 5.102, 20.792], [6.285, 1.98, 13.443], [2.342, 5.099, 18.554], [9.152, 4.204, 17.631], [4.651, 7.408, 17.015], [7.207, 0.282, 13.582], [2.612, 0.136, 18.921], [7.9, 6.1, 13.882], [10.074, 8.293, 12.318], [9.311, 2.967, 18.779], [2.596, 7.734, 19.056], [9.89, 8.375, 10.852], [2.855, 2.683, 19.246], [4.528, 1.407, 13.87], [0.253, 3.418, 14.029], [6.752, 3.701, 13.838], [2.139, 4.15, 15.669], [4.039, 2.038, 17.142], [6.044, 3.337, 16.877], [3.87, 7.85, 15.659], [9.414, 8.734, 17.135], [6.004, 8.185, 18.98], [6.168, 8.696, 16.831], [-0.262, 6.407, 16.03], [0.858, 0.325, 15.623], [6.173, 1.872, 15.697], [4.222, 0.543, 15.614], [7.411, 4.933, 13.031], [4.56, 4.472, 16.893], [2.737, 3.558, 17.325], [6.858, 8.31, 15.076], [3.464, 2.029, 11.252], [0.558, 5.968, 14.747], [0.351, 7.13, 17.237]]}, "run_times": ["melt and quench of 2 cells with the learned potential PET-MAD, 64 runs (177 atoms): 2,100 to 5,420 s each on 4 vCPUs (AMD EPYC, Intel Xeon).", "r²SCAN relaxation, 127 runs (177 atoms): 115 to 738 s each on 16 vCPUs (AMD EPYC, Intel Xeon).", "HSE06 single point, 4 runs (177 atoms): 435 to 541 s each on 16 vCPUs (AMD EPYC)."]}